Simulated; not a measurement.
{"material": "CaZnSn", "space_group": "P6_3/mmc (194)", "method": "Plane-wave PAW DFT in our DFT code, on a perfect, fully ordered crystal, which may really be disordered, or stable only at another pressure or temperature. The main method, r²SCAN, relaxed it at 0 K within its space group, and searched its primitive cell for a lower electronic or magnetic state. Its Fermi surface is in r²SCAN, PBEsol, LAK (the meta-GGA of Lebeda, Aschebrock and Kümmel), HSE06 and r²SCAN with spin–orbit coupling, all from that structure and any moments, with no further search. Spin–orbit coupling is left out unless it's named. The interpolated bands were cut into sheets at a row of energies, for a thermal mean at 295 K, and Chambers's formula was summed over the electrons' semiclassical orbits on them, without magnetic breakdown. Except in any section on phonons, the scattering isn't calculated. Every state is assumed to have either the same mean free path λ or the same relaxation time, whose size then cancels from the weak-field Hall coefficient.", "definitions": "The Hall tensor R is that of E = (R B) × J, and is negative for electrons. Its mean is a third of its trace. The Hall density is 1/|eR|, from that mean, and counts the carriers only for a single round pocket. ρλ is the resistivity times an equal path, and its mean is that of the mean conductivity. The Hall mobility is the size of the mean R over the mean resistivity, so in an anisotropic metal it mixes directions. It's left out where the anisotropy is extreme, or puts it above the mobility for every choice of axes. The ballistic conductance is per area of the named plane. x lies along a, y in the plane of a and b, and z at right angles to both.", "tests": "Our tests, as shares of a Hall tensor's largest component (or of 0.5e-10 m³/C, if that is more), for assumed scattering: in the main method, finer meshes and sheets moved about 4,000 metals' tensors at 0 K by a median 0.3%, about one in 100 by over 10%, and the worst by 56%. Our own sum over the triangles stands in for the orbits where the usual sheets failed, where ρλ differs over tenfold between directions, or where the tensors at 0 and 295 K lie very far apart. In PBEsol, VASP with BoltzTraP2 repeated 131 cells of up to 8 atoms within a median 2.5% for equal paths and 5% for equal times, though a tenth were over about 20% off, and the worst 73%. The finer settings moved the mean transverse magnetoresistance at 100 T nm by a median 0.3% of itself and up to 20%, where it's over 0.001%. HSE06's k-mesh is twice as coarse as the others', and neither it nor the phonons' meshes were tested.", "lab_check": "Our Hall coefficients missed their lab check, which was fixed beforehand for equal paths. In 15 nonmagnetic compounds at room temperature, two of them silicides and none an aluminide, the main method's differed from the measured ones by a median 59%, with one sign wrong, and 5 of 14 elements' signs were wrong too. For equal times the compounds' differed by 57%, with no sign wrong. With the phonons' own scattering they differed by 39%, with no sign wrong, in the 14 that gave a value. Most of the measurements are of films or were read off figures, and three doubtful ones were left out. Other studies of three of our worst misses, which we looked for only afterwards, differ from those used by up to tenfold and lie nearer to ours, so these figures may overstate our errors up to twofold.", "series": ["Crystals in P6_3/mmc with 2 Sn, 2 Zn and 2 X in the primitive cell: Hall coefficients", "Crystals in P6_3/mmc with 2 Ca, 2 Zn and 2 X in the primitive cell: Hall coefficients"], "doubts": ["Some of these results are doubtful; see the notes after them."], "with_the_phonons'_scattering": "Its phonons weren't calculated, so its stability is unchecked too.", "Hall_coefficient_at_295_K_for_assumed_scattering_1e-10_m3_C": {"r²SCAN": {"equal_mean_free_paths": {"field along a": -77.1, "field along c": -13.2, "mean": -55.8}, "equal_relaxation_times": {"field along a": 81.6, "field along c": 129.0, "mean": 97.3}}, "PBEsol": {"equal_mean_free_paths": {"field along a": -46.7, "field along c": -7.19, "mean": -33.5}, "equal_relaxation_times": {"field along a": 21.9, "field along c": 50.7, "mean": 31.5}}, "LAK": {"equal_mean_free_paths": {"field along a": -73.2, "field along c": -15.3, "mean": -53.9}, "equal_relaxation_times": {"field along a": 79.1, "field along c": 121.0, "mean": 93.1}}, "HSE06": {"equal_mean_free_paths": {"field along a": -103.0, "field along c": -14.7, "mean": -73.7}, "equal_relaxation_times": {"field along a": 120.0, "field along c": 175.0, "mean": 138.0}}, "r²SCAN with spin–orbit coupling": {"equal_mean_free_paths": {"field along a": -74.0, "field along c": -18.5, "mean": -55.5}, "equal_relaxation_times": {"field along a": 73.8, "field along c": 83.4, "mean": 77.0}}}, "its_mean_for_equal_paths": {"sign": "All 5 methods with a value have it negative, though they share that assumption.", "range_across_methods_1e-10_m3_C": 40.2, "as_percent_of_their_mean_size": 74.0, "equal_times_give_the_opposite_sign_in": ["r²SCAN", "PBEsol", "LAK", "HSE06", "r²SCAN with spin–orbit coupling"]}, "by_band_in_r²SCAN_for_equal_paths": {"about": "The bands near the Fermi level, upwards in energy, but for those with next to no part. Two that a screw axis sticks together on a face of the zone count as one.", "bands": [{"percent_of_the_conductivity": 40.5, "part_of_the_mean_Hall_coefficient_1e-10_m3_C": 61.5}, {"percent_of_the_conductivity": 59.5, "part_of_the_mean_Hall_coefficient_1e-10_m3_C": -117.0}]}, "magnetoresistance": {"about": "The rise of the resistivity in a field, in % and to no finer than 0.001, for equal paths. It depends only on the field times the path. A mean is over fields and currents along x, y and z. These values have no lab check.", "transverse_mean": {"r²SCAN": {"100 T nm": 3.9, "1000 T nm": 160.0}, "PBEsol": {"100 T nm": 3.4, "1000 T nm": 110.0}, "LAK": {"100 T nm": 4.0, "1000 T nm": 160.0}, "HSE06": {"100 T nm": 3.7, "1000 T nm": 180.0}, "r²SCAN with spin–orbit coupling": {"100 T nm": 3.7, "1000 T nm": 150.0}}, "longitudinal_mean": {"r²SCAN": {"100 T nm": 0.67, "1000 T nm": 9.6}, "PBEsol": {"100 T nm": 0.69, "1000 T nm": 10.0}, "LAK": {"100 T nm": 0.66, "1000 T nm": 9.3}, "HSE06": {"100 T nm": 0.72, "1000 T nm": 10.0}, "r²SCAN with spin–orbit coupling": {"100 T nm": 0.67, "1000 T nm": 9.8}}, "in_r²SCAN_at_100_T_nm": {"field along x": {"current along x": 0.55, "current along y": 2.1, "current along z": 5.1}, "field along y": {"current along x": 2.1, "current along y": 0.61, "current along z": 5.2}, "field along z": {"current along x": 4.4, "current along y": 4.4, "current along z": 0.86}}}, "Fermi_surface": {"r²SCAN": {"rho_lambda_1e-16_ohm_m2": {"along a": 94.3, "along c": 315.0, "mean": 123.0}, "mean_speed_1e5_m_s": 5.8, "ballistic_conductance_1e15_S_m2": {"(0001)": 0.0324, "(10-10)": 0.0705, "(11-20)": 0.0722, "(10-11)": 0.066}}, "PBEsol": {"rho_lambda_1e-16_ohm_m2": {"along a": 57.6, "along c": 188.0, "mean": 74.9}, "mean_speed_1e5_m_s": 6.39, "ballistic_conductance_1e15_S_m2": {"(0001)": 0.0535, "(10-10)": 0.115, "(11-20)": 0.118, "(10-11)": 0.108}}, "LAK": {"rho_lambda_1e-16_ohm_m2": {"along a": 88.9, "along c": 260.0, "mean": 114.0}, "mean_speed_1e5_m_s": 5.75, "ballistic_conductance_1e15_S_m2": {"(0001)": 0.0372, "(10-10)": 0.0753, "(11-20)": 0.0771, "(10-11)": 0.0709}}, "HSE06": {"rho_lambda_1e-16_ohm_m2": {"along a": 128.0, "along c": 498.0, "mean": 170.0}, "mean_speed_1e5_m_s": 5.9, "ballistic_conductance_1e15_S_m2": {"(0001)": 0.0222, "(10-10)": 0.0518, "(11-20)": 0.0531, "(10-11)": 0.0482}}, "r²SCAN with spin–orbit coupling": {"rho_lambda_1e-16_ohm_m2": {"along a": 91.8, "along c": 314.0, "mean": 120.0}, "mean_speed_1e5_m_s": 5.49, "ballistic_conductance_1e15_S_m2": {"(0001)": 0.0339, "(10-10)": 0.0725, "(11-20)": 0.0742, "(10-11)": 0.0676}}}, "at_0_K": {"Hall_coefficient_1e-10_m3_C": {"r²SCAN": {"equal_mean_free_paths": {"field along a": -74.8, "field along c": -14.2, "mean": -54.6}, "equal_relaxation_times": {"field along a": 85.3, "field along c": 122.0, "mean": 97.6}}, "PBEsol": {"equal_mean_free_paths": {"field along a": -39.2, "field along c": -5.9, "mean": -28.1}, "equal_relaxation_times": {"field along a": 22.6, "field along c": 47.9, "mean": 31.1}}, "LAK": {"equal_mean_free_paths": {"field along a": -110.0, "field along c": -18.8, "mean": -79.9}, "equal_relaxation_times": {"field along a": 88.3, "field along c": 111.0, "mean": 95.9}}, "HSE06": {"equal_mean_free_paths": {"field along a": -112.0, "field along c": -20.9, "mean": -81.8}, "equal_relaxation_times": {"field along a": 121.0, "field along c": 177.0, "mean": 140.0}}, "r²SCAN with spin–orbit coupling": {"equal_mean_free_paths": {"field along a": -75.9, "field along c": -19.0, "mean": -56.9}, "equal_relaxation_times": {"field along a": 72.5, "field along c": 75.5, "mean": 73.5}}}, "largest_change_of_a_component_with_finer_meshes_and_sheets_in_r²SCAN": {"equal_mean_free_paths": {"1e-10_m3_C": 0.15, "percent_of_the_largest_component": 0.2}, "equal_relaxation_times": {"1e-10_m3_C": 0.15, "percent_of_the_largest_component": 0.1}}}, "copper_calculated_likewise": {"Hall_coefficient_at_295_K_1e-10_m3_C": {"with_the_phonons'_scattering": {"r²SCAN": -0.399, "PBEsol": -0.389, "RPBE": -0.477}, "equal_mean_free_paths": {"r²SCAN": -0.357, "PBEsol": -0.358, "LAK": -0.35, "HSE06": -0.375}, "equal_relaxation_times": {"r²SCAN": -0.452, "PBEsol": -0.453, "LAK": -0.444, "HSE06": -0.472}}, "transverse_magnetoresistance_at_100_T_nm_percent": {"r²SCAN": 0.027, "PBEsol": 0.027, "LAK": 0.027, "HSE06": 0.028}}, "structure_in_r²SCAN": {"conventional_cell": {"lengths_A": [4.5374, 4.5374, 8.4482], "angles_deg": [90.0, 90.0, 120.0]}, "primitive_vectors_A": [[4.5374, 0.0, 0.0], [-2.2687, 3.9295, 0.0], [0.0, 0.0, 8.4482]], "fractional_sites": [["Ca", 0.0, 0.0, 0.0], ["Ca", 0.0, 0.0, 0.5], ["Zn", 0.3333, 0.6667, 0.25], ["Zn", 0.6667, 0.3333, 0.75], ["Sn", 0.3333, 0.6667, 0.75], ["Sn", 0.6667, 0.3333, 0.25]]}, "notes_on_the_results": {"doubts": ["In HSE06 its Fermi surface is small, so a slight shift of its bands or slight doping could change these values greatly.", "The mean Hall coefficient's sign depends on the scattering: r²SCAN's for equal paths is the opposite of that for equal times, and so may be wrong.", "In r²SCAN its ρλ differs 3.3-fold between directions, so a polycrystal's Hall coefficient can lie far from this mean."]}, "run_times": ["r²SCAN relaxation of the crystal, with a search for lower electronic states, in our DFT code (6 atoms): 63 s on 32 vCPUs (Intel Xeon).", "r²SCAN Fermi sheets at 295 K, with their orbits in a magnetic field, in our DFT code (6 atoms): 86 s on 16 vCPUs (AMD EPYC).", "r²SCAN Fermi sheets at 0 K, with their orbits in a magnetic field, in our DFT code, 2 runs (6 atoms): 16 to 18 s each on 16 vCPUs (AMD EPYC, AMD EPYC 9755).", "PBEsol Fermi sheets at 295 K, with their orbits in a magnetic field, in our DFT code (6 atoms): 157 s on 16 vCPUs (Intel Xeon).", "PBEsol Fermi sheets at 0 K, with their orbits in a magnetic field, in our DFT code (6 atoms): 7 s on 16 vCPUs (AMD EPYC).", "LAK Fermi sheets at 295 K, with their orbits in a magnetic field, in our DFT code (6 atoms): 62 s on 16 vCPUs (Intel Xeon).", "LAK Fermi sheets at 0 K, with their orbits in a magnetic field, in our DFT code (6 atoms): 15 s on 16 vCPUs (AMD EPYC).", "HSE06 Fermi sheets at 295 K, with their orbits in a magnetic field, in our DFT code (6 atoms): 67 s on 16 vCPUs (AMD EPYC).", "HSE06 Fermi sheets at 0 K, with their orbits in a magnetic field, in our DFT code (6 atoms): 36 s on 16 vCPUs (Intel Xeon).", "r²SCAN with spin–orbit coupling Fermi sheets at 295 K, with their orbits in a magnetic field, in our DFT code (6 atoms): 150 s on 16 vCPUs (Intel Xeon).", "r²SCAN with spin–orbit coupling Fermi sheets at 0 K, with their orbits in a magnetic field, in our DFT code (6 atoms): 43 s on 16 vCPUs (Intel Xeon)."]}